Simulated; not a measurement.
{"fragment": "CH3Cl", "formula": "CH3Cl", "face": "RuAl(100)", "about": "Part of a network of reactions for the thermal atomic layer deposition of RuAl on itself. The slab was cut from the crystal at rev-vdW-DF2's lattice (a = 2.993 Å), and is 8.8 Å thick, with its lowest 57% of atoms held and Al outermost. In rev-vdW-DF2 it had the lowest surface energy of 8 endings of 5 low-index faces that aren't polar, each in its smallest cell, at chemical potentials midway between those of the film's equilibria with its two neighbouring solids. In rev-vdW-DF2's tests of this slab with Cl, CO and an adatom, a finer k-mesh than the energies' moved an energy of adsorption by up to 0.02 eV (0.9%), a wider cell (where the site was the same) by 0.02 eV (0.9%), and more held layers by 0.02 eV (1.2%), where the percentages are of those energies' mean size.", "method": "Plane-wave PAW DFT. rev-vdW-DF2 made the structures and vibrations, from starts that learned potentials proposed, and r²SCAN+rVV10, optB88-vdW and RPBE are single points on those structures. optB88-vdW is close kin to rev-vdW-DF2, so their agreement shows little, and RPBE has no dispersion, so it binds large fragments too weakly. A star marks what is adsorbed. Each fragment is alone in its cell on a clean face, where a film that grows is crowded and rough. Energies are electronic, with no zero-point energy unless they say so. The slab is Al48Ru36, with its lowest 48 atoms held, in a cell of 1.07 nm² by 27.5 Å, with a dipole correction. Its k-mesh is 2×2 shifted for structures and 3×3 for energies, which are extrapolated from a Gaussian smearing of 0.2 eV. Each energy had a search for lower electronic states. rev-vdW-DF2's also tested for a magnet, and the other methods have spin only where it found one. Free molecules and solids were relaxed in rev-vdW-DF2 too, in cells and meshes of their own, and each method has one cutoff for them and the slab. Atoms count as bonded within 1.22 times the sum of their covalent radii plus 0.1 Å, and hollows of different stacking aren't told apart. Wavenumbers are with the slab held still, so by the reduced mass the stretch of a bond to one of its atoms is too low, by up to about half where that atom is much the lighter.", "search": "The learned potential PET-MAD relaxed 40 starts, which were made by docking it at random sites. It then tried 16 changes to the lowest. Another learned potential relaxed 96 more starts. DFT relaxed 5 of the proposed structures.", "known_errors": ["Against 9 binding energies of H, O and small molecules on Ru, Rh and Ir, derived from measurements, the mean absolute error was 0.33 eV (29% of the mean size) in rev-vdW-DF2, 0.49 (43%) in r²SCAN+rVV10, 0.33 (29%) in optB88-vdW and 0.29 (25%) in RPBE. In rev-vdW-DF2, all of them were too strong. RPBE's error is mostly that of NH₃ and two alkanes, which it binds too weakly or not at all. In rev-vdW-DF2, 7 differences between them of over 0.2 eV (0.61 on average) were 25% off, and 100% had the right sign. So rev-vdW-DF2 missed our pass mark (0.2 eV and 25%, with differences under 50% off and 85% right in sign). Trends between faces are barely tested. No measured case had a halogen, a precursor or a large ligand, or was on Mo or a compound.", "A random 75 early fragments were searched again, about three times as hard and from another seed. In rev-vdW-DF2 that found a state over 0.1 eV lower (3% of a mean formation energy) in 6 of them, by at most 0.8 eV. The larger ones among them had had about 50 to 65 starts on PET-MAD, where later ones have 112."], "adsorption_energy_eV": {"reaction": "CH3Cl(g) → CH3Cl*", "rev-vdW-DF2": -0.37, "r²SCAN+rVV10": -0.4, "optB88-vdW": -0.4, "RPBE": 0.04, "range": "0.44 eV, 145% of their mean size (0.03 eV without RPBE)", "signs": "differ, but only by RPBE's"}, "formation_energy_eV": {"reaction": "CH4(g) + HCl(g) → CH3Cl* + H2(g)", "rev-vdW-DF2": 0.48, "r²SCAN+rVV10": 0.54, "optB88-vdW": 0.42, "RPBE": 0.98, "range": "0.56 eV, 93% of their mean size (0.12 eV without RPBE)", "signs": "agree"}, "desorption": {"about": "Whole, by detailed balance with an ideal gas, assuming that every collision sticks with no barrier, on 15 sites a nm². It may react sooner. The adsorbate's atoms vibrate harmonically on a rigid slab, with imaginary modes and those under 50 cm⁻¹ raised to that, which understates the entropy of what is loosely bound.", "°C": [200, 300, 400], "rev-vdW-DF2_zero_point_change_on_adsorbing_eV": 0.02, "free_energy_of_adsorption_at_10_Pa_eV": {"rev-vdW-DF2": [0.67, 0.87, 1.06], "r²SCAN+rVV10": [0.63, 0.83, 1.03], "optB88-vdW": [0.63, 0.83, 1.03]}, "log10_rate_constant_per_s": {"rev-vdW-DF2": [11.1, 11.6, 11.9], "r²SCAN+rVV10": [10.8, 11.3, 11.7], "optB88-vdW": [10.8, 11.3, 11.7], "range": [0.3, 0.3, 0.2]}, "unbound_at_this_structure_or_too_weakly_bound_for_a_rate_in": ["RPBE"]}, "in_rev-vdW-DF2": {"bonded": "Cl to 1 Al", "bonds_to_the_slab_Å": {"Cl5–Al(s)": [2.69]}, "own_bonds_Å": {"C1–H2": 1.09, "C1–H3": 1.1, "C1–H4": 1.1, "C1–Cl5": 1.81}, "bader_charge_e": -0.11, "bader_charges_e": {"C1": 0.1, "H2": 0.06, "H3": 0.05, "H4": 0.05, "Cl5": -0.37}, "work_function_eV": {"clean": 3.36, "with_it": 2.85}, "largest_move_of_a_slab_atom_Å": 0.05, "wavenumbers_cm-1": "31 40 53 77 84 129 642 981 991 1309 1409 1417 2960 3062 3081", "structure_Å": "C1 0.00 0.00 3.36; H2 0.05 0.03 4.45; H3 0.49 -0.89 2.96; H4 -1.03 0.08 3.00; Cl5 0.91 1.44 2.73; Al(s) 0.82 1.31 0.05"}, "run_times": ["a search for a fragment's poses with the learned potential PET-MAD (89 atoms): 181 s on 16 vCPUs (AMD EPYC).", "relaxations with a learned potential, and not DFT (89 atoms): 13 s on one shared H100.", "rev-vdW-DF2 relaxation of a slab, 6 runs (84 to 89 atoms): 28 to 285 s each on 16 vCPUs (AMD EPYC).", "rev-vdW-DF2 single point on a slab, with a search for lower electronic states, 3 runs (84 to 89 atoms): 16 to 282 s each on 16 vCPUs (AMD EPYC).", "r²SCAN+rVV10 single point on a slab, with a search for lower electronic states, 2 runs (84 to 89 atoms): 105 to 163 s each on 16 vCPUs (AMD EPYC).", "optB88-vdW single point on a slab, with a search for lower electronic states, 2 runs (84 to 89 atoms): 30 to 74 s each on 16 vCPUs (AMD EPYC).", "RPBE single point on a slab, with a search for lower electronic states, 2 runs (84 to 89 atoms): 25 to 67 s each on 16 vCPUs (AMD EPYC).", "rev-vdW-DF2 force constants of an adsorbate by finite differences in the DFT code (89 atoms): 552 s on 16 vCPUs (AMD EPYC)."]}